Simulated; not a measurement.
{"material": "amorphous Ga₈₀Sn₂₀ oxide", "family": "amorphous oxide semiconductors", "design": {"base": "Ga", "second": "Sn", "second_percent": 20, "third": null, "third_percent": 0, "fourth": null, "fourth_percent": 0}, "nominal_atomic_percent": {"Ga": 30.77, "O": 61.54, "Sn": 7.69}, "method": "One cell of this glass, which learned potentials quenched from the melt and DFT then relaxed. One cell's values scatter about the glass's. Springs kept the hot anions from pairing. So fast a quench leaves more disorder than a real glass has, and the composition may really crystallise or unmix. VASP then calculated the cells in r²SCAN+rVV10 at one k-point, without spin. A cell counts as relaxed if no force is over 0.15 eV/Å. A learned potential proposes how the ions follow a strain or a field, and directions in which it slides are pinned. That can leave one cell's modulus a fifth too high. The moduli are Voigt's averages, an upper bound. Neighbours are counted within 1.32 times the cation's usual distance to its three nearest anions, and their means are over the cations. The mean bond length averages each kind of bond's median. The formation energy is from the elements' crystals and molecules, whose runs had their own cutoff and k-meshes, with no correction. The electrons' responses are plain r²SCAN's. The spectrum is of independent electrons on a finer mesh, with the empty bands raised by HSE06's shift. Tauc's line is fitted where α is 30,000 to 200,000 per cm, and no gap is given where it ends well below the cells' lowest transitions. The index is at 633 nm, from ε∞ in a finite field, with that spectrum's dispersion.", "check_against_measurements": {"summary": "Against measurements on dense films and bulk glasses of oxides and oxynitrides, this method's mean error, and its root-mean-square error in a change, were: density 1% low and 5% (45 cases); Young's modulus 18% low and 21% (29 cases); index 1% high and 3% (34 cases); dielectric constant κ 3% low and 37% (76 cases); Tauc gap 13% low and 23% (31 cases, and 1 with no value). Over amorphous materials of all sorts, they were 1% high and 2% for 50 bond lengths, and 1% high and 13% for 53 coordination numbers. No formation energy or thermal conductivity was compared.", "properties": {"density": {"bar": "met", "least_change_taken_as_resolved": "12%"}, "Young's modulus": {"bar": "missed, with an error in a change of 21% (23% among films), against a bar of 11% and 64% for predicting no change", "least_change_taken_as_resolved": "26%"}, "refractive index": {"bar": "missed, with an error in a change of 4.1% among films, against a bar of 3.5% and 19% for predicting no change", "least_change_taken_as_resolved": "7%"}, "dielectric constant κ": {"bar": "missed, with an error in a change of 37% (45% among films), against a bar of 15% and 90% for predicting no change", "least_change_taken_as_resolved": "57%"}, "mean bond length": {"bar": "missed, with an error in a change of 2.7% among films, against a bar of 2% and 22% for predicting no change", "least_change_taken_as_resolved": "4%"}, "mean coordination number": {"bar": "missed, with an error in a change of 13% (15% among films), against a bar of 10% and 69% for predicting no change", "least_change_taken_as_resolved": "17%"}}}, "atoms_in_the_cell": {"Ga": 30, "O": 59, "Sn": 7}, "density_g_per_cm3": 5.518, "youngs_modulus_gpa": 119.869, "mean_coordination": 4.784, "mean_bond_length_angstrom": 1.936, "formation_energy_ev_per_atom": -1.949, "static_dielectric_constant": 11.298, "refractive_index": 1.92, "bulk_modulus_gpa": 103.014, "shear_modulus_gpa": 45.889, "electronic_dielectric_constant": 3.563, "hse06_gap_between_levels_at_gamma_ev": 3.025, "failures": [], "structure_from_the_learned_potential": {"cubic_cell_side_angstrom": 10.528, "positions_angstrom": {"Ga": [[6.143, 5.591, 7.787], [8.241, 5.474, 3.141], [3.344, 6.245, 5.675], [8.383, 9.599, 9.988], [6.149, 7.888, 3.024], [6.463, 6.075, 0.741], [6.403, 1.452, 1.111], [5.603, 9.023, 10.369], [4.103, 7.956, 7.837], [9.134, 5.088, 7.583], [2.332, 6.603, 2.843], [9.581, 1.791, 1.145], [2.317, 5.192, 0.143], [0.078, 6.328, 5.222], [9.369, 9.24, 2.118], [4.939, 3.627, 10.471], [1.473, 8.778, 6.294], [0.851, 10.18, 9.209], [3.715, 3.6, 7.799], [3.225, 0.851, 0.95], [6.839, 9.587, 7.463], [9.056, 8.611, 4.766], [6.926, 3.848, 5.597], [1.071, 2.522, 9.687], [6.301, 2.17, 7.932], [1.477, 3.656, 2.462], [3.298, 9.57, 3.496], [2.996, 8.196, 0.529], [9.059, 1.722, 7.563], [4.898, 4.92, 3.166]], "O": [[2.422, 8.426, 2.416], [3.997, 6.354, 3.887], [2.774, 1.979, 5.552], [3.001, 4.561, 6.329], [1.391, 8.646, 10.257], [5.008, 6.664, 6.86], [5.849, 1.301, 2.895], [2.708, 9.682, 5.234], [6.502, 2.834, 9.704], [7.433, 2.238, 6.359], [1.874, 3.004, 8.075], [8.471, 0.895, 3.837], [8.728, 3.436, 8.302], [5.131, 0.887, 5.334], [1.726, 6.652, 4.643], [3.817, 4.551, 9.398], [7.594, 5.403, 6.581], [6.837, 10.347, 0.376], [9.169, 6.698, 4.158], [6.517, 6.13, 3.356], [3.293, 6.43, 1.113], [8.299, 3.955, 4.199], [7.562, 9.392, 5.769], [1.791, 0.893, 10.355], [10.322, 8.048, 6.112], [4.939, 9.568, 7.351], [8.152, 5.368, 1.277], [5.571, 3.897, 7.266], [1.944, 10.066, 7.632], [10.083, 3.22, 0.065], [6.569, 5.412, 9.565], [3.076, 0.78, 2.836], [10.241, 2.053, 6.105], [4.298, 7.867, 9.6], [7.702, 8.961, 3.218], [2.103, 3.392, 0.596], [9.491, 0.027, 0.79], [0.181, 2.177, 2.531], [10.327, 9.246, 3.613], [4.065, 9.754, 0.693], [10.364, 1.209, 8.797], [6.989, 8.609, 9.02], [1.113, 5.427, 2.059], [9.035, 8.06, 0.712], [4.642, 1.972, 0.664], [3.31, 3.663, 3.061], [0.683, 3.787, 4.311], [7.899, 2.55, 1.253], [2.593, 7.457, 6.947], [7.581, 0.62, 8.232], [9.054, 5.906, 9.204], [6.006, 7.743, 1.186], [5.135, 9.183, 3.778], [5.482, 3.704, 4.445], [5.445, 4.653, 1.399], [1.191, 5.946, 9.498], [0.077, 5.059, 6.547], [4.421, 1.763, 7.979], [9.819, 9.035, 8.864]], "Sn": [[9.61, 2.425, 4.22], [8.248, 4.028, 10.211], [10.374, 7.304, 9.889], [1.342, 3.382, 6.162], [4.199, 2.119, 3.968], [6.695, 0.067, 4.254], [3.575, 0.438, 6.664]]}}, "structure_relaxed_by_dft": {"cubic_cell_side_angstrom": 10.518, "positions_angstrom": {"Ga": [[6.148, 5.598, 7.775], [8.247, 5.458, 3.133], [3.346, 6.253, 5.664], [8.368, 9.581, 9.984], [6.127, 7.869, 3.049], [6.475, 6.082, 0.74], [6.4, 1.47, 1.101], [5.594, 9.016, 10.374], [4.089, 7.947, 7.836], [9.13, 5.092, 7.576], [2.321, 6.594, 2.833], [9.588, 1.783, 1.14], [2.327, 5.184, 0.108], [0.078, 6.304, 5.213], [9.366, 9.231, 2.136], [4.944, 3.643, 10.45], [1.454, 8.767, 6.29], [0.84, 10.162, 9.202], [3.716, 3.605, 7.774], [3.214, 0.871, 0.954], [6.821, 9.567, 7.468], [9.037, 8.594, 4.772], [6.924, 3.843, 5.594], [1.072, 2.517, 9.664], [6.293, 2.153, 7.926], [1.476, 3.663, 2.446], [3.284, 9.568, 3.487], [2.994, 8.19, 0.535], [9.042, 1.715, 7.544], [4.895, 4.927, 3.163]], "O": [[2.395, 8.424, 2.407], [4.012, 6.388, 3.874], [2.762, 1.976, 5.536], [3.012, 4.548, 6.288], [1.385, 8.621, 10.243], [5.0, 6.662, 6.842], [5.845, 1.316, 2.896], [2.705, 9.663, 5.235], [6.508, 2.812, 9.705], [7.432, 2.213, 6.341], [1.873, 3.012, 8.056], [8.465, 0.893, 3.816], [8.714, 3.434, 8.288], [5.127, 0.898, 5.341], [1.727, 6.65, 4.636], [3.817, 4.572, 9.37], [7.596, 5.409, 6.56], [6.834, 10.343, 0.382], [9.164, 6.694, 4.144], [6.522, 6.109, 3.373], [3.295, 6.409, 1.114], [8.296, 3.937, 4.196], [7.561, 9.402, 5.775], [1.775, 0.884, 10.35], [10.293, 8.017, 6.126], [4.922, 9.564, 7.354], [8.164, 5.363, 1.27], [5.586, 3.89, 7.257], [1.936, 10.06, 7.628], [10.089, 3.228, 0.065], [6.555, 5.389, 9.559], [3.064, 0.803, 2.846], [10.241, 2.046, 6.088], [4.288, 7.851, 9.603], [7.69, 8.952, 3.222], [2.119, 3.381, 0.588], [9.5, 0.015, 0.785], [0.209, 2.159, 2.527], [10.331, 9.257, 3.641], [4.061, 9.757, 0.715], [10.342, 1.207, 8.784], [6.973, 8.571, 9.02], [1.08, 5.434, 2.037], [9.02, 8.037, 0.729], [4.632, 1.988, 0.665], [3.305, 3.683, 3.063], [0.673, 3.812, 4.296], [7.91, 2.557, 1.266], [2.57, 7.44, 6.958], [7.573, 0.605, 8.236], [9.032, 5.904, 9.203], [5.993, 7.742, 1.204], [5.126, 9.19, 3.786], [5.473, 3.705, 4.45], [5.459, 4.647, 1.401], [1.175, 5.926, 9.46], [0.094, 5.04, 6.552], [4.404, 1.762, 7.972], [9.799, 9.009, 8.85]], "Sn": [[9.613, 2.413, 4.202], [8.249, 4.019, 10.202], [10.358, 7.287, 9.894], [1.344, 3.379, 6.141], [4.199, 2.131, 3.968], [6.689, 0.079, 4.254], [3.56, 0.438, 6.655]]}}, "run_times": ["melt and quench on the learned potential PET-MAD-S 1.6 (with VASP's single points, to correct its pressure), 6 runs (96 to 99 atoms): 1,742 to 4,107 s each on 16 vCPUs (AMD EPYC, Intel Xeon).", "r²SCAN+rVV10 relaxation in VASP, 6 runs (96 to 99 atoms): 657 to 2,600 s each on 16 vCPUs (AMD EPYC, Intel Xeon).", "r²SCAN response to a field in VASP, 4 runs (96 to 99 atoms): 1,254 to 2,542 s each on 16 vCPUs (AMD EPYC, Intel Xeon).", "r²SCAN+rVV10 force constants in VASP, 4 runs (96 to 99 atoms): 1,298 to 2,146 s each on 16 vCPUs (AMD EPYC, Intel Xeon).", "r²SCAN+rVV10 elastic constants in VASP, 6 runs (96 to 99 atoms): 1,683 to 4,607 s each on 16 vCPUs (AMD EPYC, Intel Xeon).", "HSE06 levels in VASP, 4 runs (96 to 99 atoms): 264 to 451 s each on 16 vCPUs (AMD EPYC, Intel Xeon).", "r²SCAN optical spectrum in VASP, 4 runs (96 to 99 atoms): 1,342 to 2,562 s each on 16 vCPUs (AMD EPYC, Intel Xeon)."]}